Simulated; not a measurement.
{"subject": "Diffusion of one W adatom on Ru(0001) with Bi in a quarter of its top layer", "series": ["Adatoms on Ru(0001) with Bi in a quarter of its top layer, in which the adatom changes", "W adatoms on Ru(0001), with a solute in a quarter of its top layer, in which the solute changes"], "substrate": "The cell has Bi₄Ru₆₀ and one adatom, in 10.76 × 10.76 Å at 60°, and is 21.9 Å high. It was cut from the hcp crystal (a = 2.691 Å in PBEsol, and r²SCAN+rVV10's c/a of 1.577), with close-packed rows along x, and its lowest 32 atoms are held. The added element's arrangement is a chosen model, p(2×2), and wasn't compared with others, such as mixed, clustered or misfitted ones. The clean slab was relaxed in each semilocal method, also from one random shake, after which it distorted by up to 0.17 Å in RPBE (which lowers the cell by 0.04 eV). Each method keeps its own lowest structure, and the others' began from r²SCAN+rVV10's. No other reconstruction was tried, whatever the real face does.", "method": {"PBEsol": "Plane-wave PAW in the DFT code, with a cutoff of 420 eV (the middle of a smooth one), 3 × 3 k-points centred on Γ, Gaussian smearing of 0.15 eV extrapolated to zero, and a dipole correction. Sites and saddles were run without spin, unless a test of each found a lower magnetic state. Each site and saddle is converged to 0.03 eV/Å on DFT's own forces, and each saddle's DFT curvature along its path is negative or nearly zero, unless a doubt says otherwise. Forces had an SCF tolerance of 1e-6 eV an atom, which is looser than the default. Each energy had the default, and the program's search for lower electronic states. In a magnetic slab that search keeps the order of the slab's moments.", "r²SCAN+rVV10": "Converged in the same way at its own lattice constant (+0.2%), with a cutoff of 450 eV. Its points began at PBEsol's, and it had no search of its own for other sites or paths.", "RPBE": "Converged in the same way at its own lattice constant (+1.6%), with a cutoff of 420 eV. Its points began at PBEsol's, and it had no search of its own for other sites or paths.", "search": "The learned potential PET-MAD-S v1.6.0, corrected to this case's 32 PBEsol points, proposed the structures. From 9 unlike places it found 2 sites and traced 1 path between sites. Exchange with the surface's atoms isn't covered. Every energy here is DFT's, but which sites a saddle joins, and the stability of each point in other directions, rest on that corrected potential.", "left_out": "The energies have no zero-point or thermal part, and no spin–orbit coupling. The cell is neutral, and the surface has no defects but those named."}, "known_errors": ["No measurement on a strained, capped, alloyed or partly covered metal was compared. Against 87 measured barriers on flat faces, mostly of metals, r²SCAN+rVV10's median error is 26% (0.08 eV), more often too high than too low, which misses our mark of 20%. Between cases that share an adatom or a substrate and differ by over 0.1 eV, it has the right order in 169 of 186 pairs, with a mean error of 47% of the mean difference. The measurements have errors too, and those of different laboratories sometimes differ severalfold. On the 67 that all three have, the median errors are 25% in r²SCAN+rVV10, 26% in PBEsol and 19% in RPBE.", "Against 26 measured adsorption energies of metal atoms, nearly all on metals, r²SCAN+rVV10's median error is 26% (0.53 eV; always guessing the measured median gives 15%), and it binds too strongly in 21. That misses our mark of 10%.", "A harder search from other starts, begun on another potential, was made for 24 random cases of this sort. It changed none of 31 barriers by over 0.03 eV, and 2 more had a value in only one of the searches. Rearranged structures are only met by chance, and it met one over 0.1 eV below the usual search's lowest in 1 of those cases. In one its lowest site was 1.6 eV (20%) higher.", "In 15 random cases on flat metals, two more layers with a finer k-mesh and more vacuum changed barriers by a mean of 0.01 eV (2% of their mean size) and at most 0.03 eV, and adsorption energies by a mean of 0.04 eV (1% or less of their mean size) and at most 0.14 eV. In 1 case the larger cell gave no barrier. In one more the two cells' lowest sites were unlike structures, 2.8 eV apart.", "In 11 random cases on flat metals, a wider cell changed barriers by a mean of 0.01 eV (3% of their mean size) and at most 0.07 eV, and adsorption energies by a mean of 0.04 eV (1% of their mean size) and at most 0.11 eV. In one more the two cells' lowest sites were unlike structures, 1.1 eV apart."], "meanings": "An adsorption energy is from the clean slab and the free atom, and is negative where the atom binds. A barrier for hopping is the highest saddle on the lowest route that was found from the adatom's lowest site to a copy of it, less that site's energy. A structure counts as rearranged, and not as a site, if an atom of the slab has left its place, or if the adatom lies over 2 Å below where it would touch the slab from above (by covalent radii).", "doubts": ["Some of these results are doubtful; see the notes after them."], "energies_eV": {"adsorption energy": {"PBEsol": -6.995, "r²SCAN+rVV10": -6.024, "RPBE": -5.69}, "adsorption energy in the rearranged structure": {"PBEsol": -10.107}}, "not_found": ["PBEsol has no barrier for hopping in the easiest direction, as the paths that were tried lead down into a rearranged structure."], "agreement_between_methods": ["The adsorption energy spans 1.305 eV among these 3 methods, or 21% of their mean size.", "They agree on the sign of each energy that more than one of them gives."], "sites_and_saddles_in_PBEsol": {"lowest site": {"place": "an hcp hollow (above an atom of the second layer)", "nearest_neighbours_A": "3 Ru at 2.34", "height_over_the_clean_slab's_outermost_atom_A": 0.66, "most_displaced_atom_of_the_slab": "Bi, by 0.27 Å", "adatom's_Bader_charge_e": 0.36, "adatom's_Hirshfeld_moment_muB": 0.0, "change_in_the_work_function_eV": -0.34, "atoms_around_the_adatom_A": "W 0.00 0.00 0.00; Ru -1.48 -0.85 -1.59; Ru 0.00 1.71 -1.59; Ru 1.48 -0.85 -1.60; Bi 2.78 1.61 -0.42; Bi -0.01 -3.22 -0.43; Bi -2.80 1.61 -0.44; Ru 0.00 0.00 -3.69"}, "other site 1": {"energy_over_the_lowest_site_eV": 0.396, "place": "an fcc hollow (above no atom of the second layer)", "nearest_neighbours_A": "3 Ru at 2.34", "height_over_the_clean_slab's_outermost_atom_A": 0.76, "most_displaced_atom_of_the_slab": "Bi, by 0.28 Å", "adatom's_Bader_charge_e": 0.36, "adatom's_Hirshfeld_moment_muB": 0.0, "change_in_the_work_function_eV": -0.27, "atoms_around_the_adatom_A": "W 0.00 0.00 0.00; Ru -1.48 0.86 -1.59; Ru 0.00 -1.71 -1.59; Ru 1.49 0.86 -1.59; Bi -2.75 -1.58 -0.48; Bi 2.77 -1.58 -0.51; Bi 0.01 3.19 -0.52; Ru -1.35 -0.78 -3.80; Ru 1.36 -0.78 -3.80; Ru 0.00 1.57 -3.80"}, "rearranged structure": {"energy_over_the_lowest_site_eV": -3.112, "nearest_neighbours_A": "2 Ru at 2.60, 1 Ru at 2.62, 2 Ru at 2.64, 2 Ru at 2.66, 2 Ru at 2.67", "height_over_the_clean_slab's_outermost_atom_A": -0.94, "most_displaced_atom_of_the_slab": "Bi, by 2.83 Å, with its neighbours 2 Ru at 2.68, 1 Ru at 3.06, 1 W at 3.35 Å", "adatom's_Bader_charge_e": 0.75, "adatom's_Hirshfeld_moment_muB": 0.0, "change_in_the_work_function_eV": 0.11, "atoms_around_the_adatom_A": "W 0.00 0.00 0.00; Ru -1.32 0.79 -2.10; Ru 0.02 -1.53 -2.10; Ru 1.36 0.78 -2.10; Ru 2.64 -0.01 -0.03; Ru 1.31 2.29 -0.03; Ru -2.66 0.06 -0.04; Ru -1.28 -2.33 -0.04; Ru -1.29 2.34 -0.03; Ru 1.38 -2.29 -0.03; Bi -2.15 -1.24 2.25; Ru -2.68 -1.55 -2.07; Ru 0.02 3.12 -2.08; Ru 2.71 -1.54 -2.08"}}, "clean_surface": {"work_function_eV": {"PBEsol": 4.17, "r²SCAN+rVV10": 4.18, "RPBE": 3.93}, "largest_Hirshfeld_moment_of_an_atom_muB": {"PBEsol": 0.0, "r²SCAN+rVV10": 0.61, "RPBE": 0.0}}, "free_atom": {"moment_muB": {"PBEsol": 6.0, "r²SCAN+rVV10": 6.0, "RPBE": 6.0}, "note": "Each is that method's lowest state, while the real atom has 4 unpaired electrons (by ASE's table)."}, "notes_on_the_results": {"doubts": ["The search met a structure in which the atom has gone beneath the surface, or displaced or reacted with its atoms, and which is 3.11 eV lower in PBEsol. So any barriers are those of a metastable adatom, and the barrier to that structure, which wasn't calculated, may be lower.", "For the lowest site, the program warned in r²SCAN+rVV10 that it couldn't confirm the electronic state as the lowest.", "The clean slab is magnetic in r²SCAN+rVV10 (up to 0.61 μB on an atom), but not in PBEsol and RPBE. That magnetism may be an error of the functional, which its values then carry.", "The clean slab takes another structure in RPBE than in r²SCAN+rVV10, so their values are for unlike surfaces."]}, "run_times": ["r²SCAN+rVV10 relaxation of a bulk metal in the DFT code (2 atoms): 12 s on 8 vCPUs (AMD EPYC).", "r²SCAN+rVV10 relaxation of a clean slab (64 atoms): 965 s on 16 vCPUs (AMD EPYC).", "PBEsol relaxation of a bulk metal in the DFT code (2 atoms): 8 s on 8 vCPUs (AMD EPYC).", "PBEsol relaxation of a clean slab, 2 runs (64 atoms): 52 to 246 s each on 16 vCPUs (AMD EPYC).", "search for sites and paths on the learned potential PET-MAD-S v1.6.0 (65 atoms): 225 s on 8 vCPUs (Intel Xeon).", "PBEsol single points that steer the search in the DFT code, 6 runs (65 atoms): 71 to 171 s each on 16 vCPUs (AMD EPYC, AMD EPYC 9755, Intel Xeon).", "search for sites and paths on the learned potential PET-MAD-S v1.6.0, corrected to the DFT points so far, 3 runs (65 atoms): 312 to 720 s each on 8 vCPUs (AMD EPYC).", "PBEsol points that settle a minimum, and its search for lower states, in the DFT code, 3 runs (65 atoms): 257 to 799 s each on 16 vCPUs (AMD EPYC, Intel Xeon).", "PBEsol points that settle a saddle, and its search for lower states, in the DFT code, 2 runs (65 atoms): 599 to 1,111 s each on 16 vCPUs (Intel Xeon).", "PBEsol single point of a clean slab, with the search for lower states, in the DFT code (64 atoms): 277 s on 16 vCPUs (AMD EPYC).", "PBEsol states of a free atom in the DFT code (1 atoms): 13 s on 8 vCPUs (AMD EPYC).", "r²SCAN+rVV10 single point of a clean slab, with the search for lower states, in the DFT code (64 atoms): 495 s on 16 vCPUs (AMD EPYC).", "r²SCAN+rVV10 states of a free atom in the DFT code (1 atoms): 31 s on 8 vCPUs (AMD EPYC).", "r²SCAN+rVV10 points that settle a minimum, and its search for lower states, in the DFT code (65 atoms): 2,769 s on 16 vCPUs (Intel Xeon).", "RPBE relaxation of a bulk metal in the DFT code (2 atoms): 8 s on 8 vCPUs (AMD EPYC).", "RPBE relaxation of a clean slab, 2 runs (64 atoms): 58 to 502 s each on 16 vCPUs (AMD EPYC).", "RPBE single point of a clean slab, with the search for lower states, in the DFT code (64 atoms): 325 s on 16 vCPUs (AMD EPYC).", "RPBE states of a free atom in the DFT code (1 atoms): 13 s on 8 vCPUs (AMD EPYC).", "RPBE points that settle a minimum, and its search for lower states, in the DFT code (65 atoms): 510 s on 16 vCPUs (Intel Xeon)."]}